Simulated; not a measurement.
{"formula": "La2Pd2O5", "space_group": "P4_2/m", "property": "elastic stiffness", "method": {"name": "r²SCAN, from the stresses under strains of about 1% with the atoms relaxed, at 0 K", "program": "dft", "known_error": "In our tests of r²SCAN on semiconductors and insulators without moments, the bulk modulus was typically 6% from the measured one (167 crystals), and the shear modulus 4%, mostly too high (57)."}, "notes": ["The constants are the independent ones, in Voigt's notation, with x along a and y in the plane of a and b.", "The first three moduli are a polycrystal's, as Hill's means of Reuss's and Voigt's bounds, and they give the sound speeds and the Debye temperature. The hydrostatic bulk modulus is a single crystal's, in the limit of zero pressure. The minimum conductivity is Cahill's estimate of what vibrations alone would carry in the same solid fully disordered, at high temperature, and isn't the crystal's.", "An elastically stable crystal can still have unstable vibrations.", "The remaining notes are on the crystal's structure and ground state.", "In our tests on compounds of Rh, Ir, Pd, Pt or Au with oxygen or a halogen, the gap in r²SCAN was typically 30 to 50% narrower than HSE06's, which may itself be too wide."], "values": {"bulk_modulus_GPa": 144, "shear_modulus_GPa": 56.9, "young_modulus_GPa": 151, "poisson_ratio": 0.33, "elastically_stable": true, "elastic_constants_GPa": {"C11": 215, "C12": 99.7, "C13": 98.0, "C33": 285, "C44": 48.7, "C66": 60.7, "C16": 21.2}, "density_g_per_cm3": 7.48, "hydrostatic_bulk_modulus_GPa": 143, "bulk_modulus_bounds_GPa": [143, 145], "shear_modulus_bounds_GPa": [54.3, 59.6], "universal_anisotropy_index": 0.51, "bulk_over_shear_modulus": 2.53, "young_moduli_along_x_y_z_GPa": [143, 143, 224], "linear_compressibilities_along_x_y_z_per_TPa": [2.65, 2.65, 1.68], "longitudinal_sound_speed_km_per_s": 5.42, "transverse_sound_speed_km_per_s": 2.76, "mean_sound_speed_km_per_s": 3.09, "debye_temperature_K": 381, "minimum_lattice_thermal_conductivity_W_per_m_K": 1.0}, "measured": ["Measured: density 7.555 g/cm³ (powder, X-ray)."], "structure": {"cell": {"a": 6.711, "c": 5.625}, "sites": [["La", "4j", 0.1078, 0.2632, 0], ["Pd", "4j", 0.4052, 0.6898, 0], ["O", "2e", 0, 0, 0.25], ["O", "8k", 0.2018, 0.5944, 0.2423]], "relaxed_in": "r²SCAN", "starting_structure": "a measured one from the Crystallography Open Database"}, "ground_state": {"method": "r²SCAN", "program": "dft", "energy_above_hull_meV_per_atom": 0, "magnetic_order": "none"}, "run_times": {"this_property": ["r²SCAN relaxation in a fixed cell for the elastic constants, 5 runs (18 atoms, 72 k-points): from 6 s (2 steps) to 24 s (5 steps) on 16 vCPUs, summing to 89 s."]}}